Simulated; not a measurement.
{"film": "amorphous In–Ga–Sn–Zn oxide (In:Ga:Sn:Zn = 2:1:1:2)", "defect": "an oxygen vacancy", "series": "Oxygen vacancies in amorphous In–Ga–Sn–Zn oxide (In:Ga:Sn:Zn = 2:1:1:2), from site to site", "method": "Plane-wave PAW DFT in our DFT code, at the one k-point (¼, ¼, ¼) and at the film's own fixed lattice. r²SCAN found the structures, with the middle of a smooth cutoff at 330 eV in the searches and then at 540 eV. HSE06, DD-PBE0 and HISS are single points at those structures, at 510 eV. DD-PBE0 has 1/ε∞ = 0.259 of exact exchange, by the film's calculated ε∞, and HISS is a double range-separated hybrid. An even number of electrons was relaxed without spin, and then tested for a lower magnetic state in r²SCAN, but in the hybrids only at saddles with a narrow gap. \"HSE06, relaxed\" is no single point, but has each structure converged again in HSE06. At each charge DFT relaxed starting structures about the site, and for a full shell that stayed there a learned potential proposed more. The lowest form at the site was taken, which needn't be the lowest in the cell. Where hops were searched, it then settled, step by step, into any lower minimum that it reaches with its electrons kept, either over less than 0.2 eV or, if that minimum is no hop away, by a way no higher than its lowest hop. Values are for the settled form unless they say otherwise. A vacancy lies at that O site of the perfect film which is left over when all O are matched to those by the least movement, so it can move while trapped electrons stay on some of the same metals. An ionised one often settles at another site, and its main level then includes that move. Annealing, which wasn't done, would let an ionised one find lower sites and the glass close up further about it, and so raise its levels. Where no other start held two electrons, some moved metals or an O by 1 to 3 Å to make room for them, and how fast such a form arises is unknown. A formation energy has the Fermi level at the conduction edge, counts O from ½O₂ and H from ½H₂ at rest, and has Kumagai and Oba's correction for a charge's images. A level (q/q′) is the Fermi level at which those charges tie. Levels are counted from the same method's conduction edge in the perfect cell, with its atoms at rest, so a negative one is in the gap and a positive one in the band. That edge is at Γ, from a 2×2×2 mesh. Electrons that spread over more than a quarter of the atoms are the band's, and give no value. Atoms' shares and charges, lengths and harmonic wavenumbers are r²SCAN's. A free energy adds the ideal gas and three modes for each atom that comes or goes, and no other change in the film's vibrations or edges. To see whether the glass itself had relaxed, each full shell's form was undone, with any missing O put back in the best of up to 25 holes. A form one hop away wasn't, and may include such a gain. It's the end of one of the lowest few hops, and others may end lower. A metal counts as bonded to O and to H within 2.65 and 2.45 Å for In, 2.35 and 2.2 Å for Ga, 2.6 and 2.35 Å for Sn and 2.5 and 2.25 Å for Zn. A bond to O is broken or made if it passes that by 0.15 Å on both sides. Coordinates are in Å from the O, the vacant site, the H or the middle of two H.", "film's_making": "The film is modelled by 6 cubic and periodic cells of 145 atoms, with no surface and no hydrogen of their own. They're fully oxidised (In at +3, Ga at +3, Sn at +4, Zn at +2), so no cation dopes them, and they have no carriers. A learned potential cooled each from a melt, at 30 K/ps from 1,900 to 700 K, at no pressure. Its cations began mixed at random, and cells so small can't show whether they would separate. 1 more of this film's cells was dropped for beginning to crystallise. r²SCAN relaxed the cells to zero pressure, though a cube keeps a shear stress, mostly of 1 to 2 GPa, and aged them: it put a vacancy (neutral, and +2) or a proton at each O, or a hydride beside each metal atom, relaxed, undid that and relaxed again, and kept forms that were over 0.04 eV lower with no O–O or metal–metal bond. A wider search can still find lower ones. A sputtered or ALD film isn't made so, and its structure may differ.", "known_errors": "A random sample of defects was repeated, across some tens of amorphous oxides of In or Sn with various other cations. At the same structures, 34 r²SCAN levels differed in VASP by 0.03 eV, and 70 formation energies by 0.05 (root mean squares; 2 and 4% of the gap). From each method's conduction edge, 136 levels lay on average 0.53 eV higher in r²SCAN than in the RPA with G₀W₀'s edge, and 0.38 higher in HSE06 (20 and 14% of G₀W₀'s gap). DD-PBE0's and HISS's differed from the RPA's by 2 and 4% of it (root mean squares), though their gaps are 19 and 23% wider. None of those was a one-electron level, or that of a hydroxyl's own search. The following tests are of the same methods in amorphous In–Ga–Zn oxides, and not in this film. At 34 sites r²SCAN's search was repeated with twice the effort and another seed. Of their 60 forms, 49 kept their energy within 0.05 eV. Seven came out lower, by up to 0.4 eV (about 30% of r²SCAN's gap), and four higher, by up to 0.75. Forms in five compositions were relaxed again in cells eight times as large, in r²SCAN at the lower cutoff and with no new search. Some bare vacancies then gave their electrons to the band, and fell by 0.4 to 1.5 eV (30% of r²SCAN's gap or more), so the small cell can hold forms that a film wouldn't. They were all three neutral ones whose filled level lay within 0.3 eV of the conduction edge, three of 13 from there to 0.7, and seven of nine at +1 within 0.6, but none of 13 deeper forms. With electrons kept at the defect, 39 levels moved by 0.05 eV (root mean square; 4% of that gap), and 81 formation energies by 0.06, but 20 others, in which more than five atoms move over 0.5 Å, by 0.18 (15%). Where the ionised vacancy barely stays at its site, how far it settles depends on the search. ", "lab_check": "Nothing that this method gives for defects in this film has been checked against measurements. Against six measured amorphous oxides with Sn or Mg, HSE06's gaps were on average 31% too narrow, and HISS's and DD-PBE0's 12 and 15% off (root mean squares). What follows is of the same method in oxides of In, Ga and Zn alone. We found no measured thermodynamic level or formation energy of this defect in an amorphous film, so those and their trends with composition are unchecked. In crystalline ZnO, each method makes the vacancy deep, with no stable +1 charge, as is observed. Its filled level's depth there was 32% (1.0 eV) less than its absorption peak's energy in HSE06, which misses our bar of 0.8 eV, and 9 to 11% less in DD-PBE0 and HISS. With no bar set, 53 neutral vacancies' filled levels in amorphous InGaZnO₄ were compared with the mean optical depths of states in two sorts of transistor, which were put down to vacancies only by comparison with DFT. On average HSE06's were 17 and 31% too shallow, DD-PBE0's 36 and 13% too deep, and HISS's within 15%. HSE06's gap of amorphous InGaZnO₄ is 21% under measured ones, and DD-PBE0's and HISS's are 8 to 9% over.", "cell": {"atoms": "In20 Ga10 Sn10 Zn20 O85", "side_Å": 12.18, "film's_density_g/cm³": 6.36}, "site": "cell 4, site 111 (InGa2Zn), an O that was chosen at random, apart from its cell's others", "that_O_in_the_perfect_film": {"its_metals_(and_how_many_O_each_has)": "Ga at 1.87 Å (4 O), Ga at 1.89 Å (4 O), Zn at 2.11 Å (5 O), In at 2.26 Å (6 O)", "Bader_charge_e": -1.32, "electron's_potential_energy_over_the_mean_at_O_eV": -0.44, "atoms_within_3.5_Å_xyz": "O 0.00 0.00 0.00; Ga -1.46 1.08 0.45; Ga -0.07 -1.23 -1.44; Zn 0.40 -1.52 1.41; In 1.90 0.90 -0.82; O -0.11 -2.66 -0.26; O 1.78 -0.99 -1.73; O 0.61 1.60 -2.30; O -1.20 1.20 2.31; O -2.93 0.22 -0.17; O 1.73 2.14 1.06; O -1.03 2.87 0.09; O 1.48 -0.38 2.73; Zn 0.79 1.45 2.71; O -1.24 -1.62 2.51; O -1.14 -1.53 -2.86"}, "cell's_gap_eV": {"r²SCAN": 1.27, "HSE06": 2.37, "DD-PBE0": 3.15, "HISS": 3.29, "HSE06, relaxed": 2.43}, "calculated_static_permittivity_in_the_correction": 14.9, "charges": [{"charge": "+2", "starting_structures": "29, of which 2 went to another place or bonding", "has_settled_at_another_O_site": {"its_metals_(and_how_many_O_each_has)": "Ga at 1.81 Å (4 O), Zn at 1.97 Å (4 O), In at 2.13 Å (5 O)", "Bader_charge_e": -1.28, "electron's_potential_energy_over_the_mean_at_O_eV": 0.33}, "from_the_chosen_site_Å": 2.94, "film's_change": {"furthest_move": "O by 2.65 Å", "move_over_0.5_Å": "2 O and 2 Zn", "bonds_broken": "1 In–O and 3 Zn–O", "bonds_made": "1 In–O, 2 Ga–O and 2 Zn–O"}, "atoms_within_3.5_Å_xyz": "Ga 1.53 1.16 0.74; O -0.20 1.86 0.92; In -1.99 1.29 0.16; O 2.62 -0.16 0.11; Zn -1.37 -2.30 -0.11; O -2.47 -0.86 0.70; O 0.54 2.15 -2.06; O -0.86 0.04 3.04; O -2.56 0.92 -1.73; O 1.78 0.99 2.58; O -1.41 -2.24 -1.98; Ga 2.78 -1.40 -1.31", "formation_energy_eV": {"r²SCAN": 2.91, "HSE06": 3.05, "DD-PBE0": 3.76, "HISS": 4.15, "HSE06, relaxed": 3.09}, "of_which_the_images'_correction_in_r²SCAN_eV": 0.41, "a_lower_form_one_hop_away": {"hop": "the vacancy moves", "barrier_in_r²SCAN_eV": 0.41, "formation_energy_eV": {"r²SCAN": 2.53, "HSE06": 2.67, "DD-PBE0": 3.37, "HISS": 3.77}}, "formation_energy_at_the_chosen_site,_before_it_settles_eV": {"r²SCAN": 3.22, "HSE06": 3.38, "DD-PBE0": 4.09, "HISS": 4.6, "HSE06, relaxed": 3.42}}, {"charge": "+1", "starting_structures": "4, of which 3 gave electrons to the conduction band", "trapped_electrons": {"of_the_highest_filled_level": "Ga with 3 O has 20% (and gains 0.41 e), Ga with 4 O has 11% (and gains 0.23 e)", "closest_of_those_metals": "Ga–Ga at 2.88 Å, against 3.29 in the perfect film"}, "film's_change": {"furthest_move": "Ga by 1.29 Å", "move_over_0.5_Å": "1 Ga and 1 Zn", "bonds_broken": "1 Ga–O and 2 Zn–O", "bonds_made": "2 Ga–O"}, "trapped_electrons'_Kohn–Sham_level_eV": {"r²SCAN": -0.36, "HSE06": -0.86, "DD-PBE0": -1.58, "HISS": -1.42, "HSE06, relaxed": -0.98}, "formation_energy_eV": {"r²SCAN": 4.89, "HSE06": 5.0, "DD-PBE0": 5.39, "HISS": 5.98, "HSE06, relaxed": 5.0}, "of_which_the_images'_correction_in_r²SCAN_eV": 0.12}, {"charge": "0", "starting_structures": "36, of which 9 gave electrons to the conduction band", "trapped_electrons": {"of_the_highest_filled_level": "Ga with 3 O has 17% (and gains 0.61 e), Ga with 3 O has 15% (and gains 0.57 e)", "closest_of_those_metals": "Ga–Ga at 2.57 Å, against 3.29 in the perfect film"}, "film's_change": {"furthest_move": "Zn by 0.38 Å"}, "atoms_within_3.5_Å_xyz": "Ga -0.23 -0.93 -1.23; Ga -1.31 0.88 0.23; Zn 0.43 -1.69 1.53; In 2.02 1.00 -0.92; O 1.68 -0.91 -1.63; O -0.11 -2.53 -0.19; O -1.17 1.13 2.17; O 1.71 2.10 0.99; O 0.61 1.66 -2.30; O -1.03 2.78 0.06; O -2.97 0.20 -0.17; O 1.46 -0.42 2.69; Zn 0.77 1.42 2.67; O -1.24 -1.64 2.55; O -1.17 -1.48 -2.72", "trapped_electrons'_Kohn–Sham_level_eV": {"r²SCAN": -0.79, "HSE06": -1.45, "DD-PBE0": -2.19, "HISS": -2.09, "HSE06, relaxed": -1.48}, "formation_energy_eV": {"r²SCAN": 4.27, "HSE06": 4.09, "DD-PBE0": 4.12, "HISS": 4.54, "HSE06, relaxed": 4.08}, "a_lower_form_one_hop_away": {"hop": "the vacancy moves", "barrier_in_r²SCAN_eV": 2.33, "formation_energy_eV": {"r²SCAN": 4.05, "HSE06": 3.93, "DD-PBE0": 3.97, "HISS": 4.45, "HSE06, relaxed": 3.93}}}], "level_(+2/0)_from_the_conduction_edge_eV": {"r²SCAN": 0.68, "HSE06": 0.52, "DD-PBE0": 0.18, "HISS": 0.2, "HSE06, relaxed": 0.5}, "that_level_with_the_lower_forms_one_hop_away_eV": {"r²SCAN": 0.76, "HSE06": 0.63, "DD-PBE0": 0.3, "HISS": 0.34}, "stable_charge_at_the_conduction_edge,_before_any_hop": {"r²SCAN": "+2", "HSE06": "+2", "DD-PBE0": "+2", "HISS": "+2", "HSE06, relaxed": "+2"}, "those_methods_agree_on_it": true, "levels_with_every_charge_at_the_chosen_site_eV": {"(+2/0)": {"r²SCAN": 0.53, "HSE06": 0.35, "DD-PBE0": 0.01, "HISS": -0.03, "HSE06, relaxed": 0.33}, "(+2/+1)": {"r²SCAN": 1.67, "HSE06": 1.62, "DD-PBE0": 1.29, "HISS": 1.38, "HSE06, relaxed": 1.59}, "(+1/0)": {"r²SCAN": -0.62, "HSE06": -0.91, "DD-PBE0": -1.27, "HISS": -1.44, "HSE06, relaxed": -0.92}}, "correlation_energy_U_there,_the_second_electron's_level_less_the_first's_eV": {"r²SCAN": -2.29, "HSE06": -2.53, "DD-PBE0": -2.56, "HISS": -2.81, "HSE06, relaxed": -2.51}, "notes": ["At charge +1, in r²SCAN, the highest filled level lies over the conduction edge or within 0.6 eV of it, so in a larger cell the band may take its electrons.", "At charge +1, the program warns of unconfirmed_state in HSE06, DD-PBE0, HISS and relaxed HSE06."], "note_on_the_runs": "A run of rough relaxations has up to four, with the time of all and the steps of the longest.", "run_times": ["rough r²SCAN relaxations of a search, in our DFT code, 32 runs (144 to 145 atoms): 71 to 877 s each on 4 vCPUs (AMD EPYC, Intel Xeon).", "relaxations with a learned potential, and not DFT, 2 runs (144 atoms): 6 s each on one shared H100.", "r²SCAN relaxation and single point, in our DFT code, 6 runs (144 to 145 atoms): 112 to 471 s each on 8 vCPUs (AMD EPYC, Intel Xeon).", "single points in HSE06, DD-PBE0, HISS, with the search for lower states, in our DFT code, 5 runs (144 to 145 atoms): 40 to 145 s each on one H100.", "HSE06 relaxation and single point, in our DFT code, 5 runs (144 to 145 atoms): 26 to 75 s each on one H100.", "the molecule O₂ in each method, in our DFT code (2 atoms): 82 s on one H200.", "r²SCAN force constants by finite differences, in our DFT code (145 atoms): 295 s on 8 vCPUs (Intel Xeon).", "single points in r²SCAN, HSE06, DD-PBE0, HISS, with the search for lower states, in our DFT code (145 atoms): 113 s on one H100.", "single points in HSE06, with the search for lower states, in our DFT code (145 atoms): 35 s on one H100."]}